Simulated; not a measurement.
{"material": "amorphous SiO₂/largely crystalline HfO₂ with an oxide layer of 75% Pb and 25% Sr", "family": "dipole layers between amorphous silica and largely crystalline hafnia", "design": {"dopant": "Pb", "codopant": "Sr", "share": 25}, "added_cations_1e14_per_cm2": {"Pb": 5.44, "Sr": 1.81}, "method": "Learned potentials made this structure. NEP89 quenched the two films, and PET-MAD relaxed them, and then, with every mass set to 25 u, melted the middle of the stack at 5000 K, held it at 3200 K for 4.5 ps, cooled it to 1400 K in 9 ps and then to 100 K, and relaxed it. r²SCAN at 500 eV (PAW, Γ point, dipole correction) then relaxed it for up to 12 steps, towards 0.12 eV/Å. Atoms tagged 0 stayed where the potentials put them, and those tagged 2 moved as one body. The undoped stacks' and crystalline oxides' values were calculated beforehand in the DFT code, with the same PAW files. A threshold shift is the vacuum step of a blank, which is the same stack with a layer of HfO₂, less this stack's.", "check_against_measurements": "This method missed its check: for six elements, differences between mean shifts were 0.32 V off, where 0.25 was allowed and predicting no change gives 0.44. That supports a large change's direction, and not its size. The other quantities are unchecked. No measured shift was compared for Pb. Measured with Sr alone, in other stacks: the most negative of five caps of unknown dose (Kirsch et al., Applied Physics Letters, 2008), whose shifts were 0.25 to 0.6 V in size (Sivasubramani et al., VLSI Symposium 2007).", "limits": "There is no silicon channel, gate metal or fixed charge, and the layer was put at the interface by hand. The potentials have no explicit long-range electrostatics. PET-MAD's energies favour large dipoles more than r²SCAN's do, so it probably exaggerates differences between layers. The slab's free faces can set its gap. The melt's height is fixed by an assumed volume for each oxide, which the added thickness mostly repeats.", "note": "This is one small glass. Its step scatters from glass to glass by 0.6 to 1.2 V, depending on the layer, so only the mean of many is a prediction. A state's shares are as the DFT code divides it among the atoms, and another division would give other shares.", "zero_of_the_shifts": "The blank only adds HfO₂ to HfO₂, which should shift nothing, yet its vacuum step lies 0.26 ± 0.05 V from that of the stack with no layer, for an unknown cause. So the zero of these shifts is unsure by about that much, and those from the blank were mostly more negative than the measured ones.", "threshold_shift_of_all_cells_V": {"mean": -1.01, "standard_error": 0.082, "cells": 128, "mean_from_the_stack_with_no_layer": -0.745}, "r2SCAN": {"vacuum_step_hafnia_less_silica_eV": -0.7, "slab_gap_eV": 3.651, "highest_filled_state_shares": {"Si": 0.0, "O": 0.95, "Hf": 0.05, "Pb": 0.0, "Sr": 0.0}, "lowest_empty_state_shares": {"Si": 0.02, "O": 0.45, "Hf": 0.04, "Pb": 0.48, "Sr": 0.01}, "threshold_shift_V": -1.078, "largest_force_left_eV_per_angstrom": 0.75, "dopants": {"Pb": {"effective_coordination_number": 3.47, "oxygen_bond_angstrom": 2.341, "share_of_its_oxygens_on_Si": 0.56, "share_of_its_oxygens_on_Hf": 0.5}, "Sr": {"effective_coordination_number": 5.23, "oxygen_bond_angstrom": 2.606, "share_of_its_oxygens_on_Si": 0.4, "share_of_its_oxygens_on_Hf": 0.7}}, "Si_O_Si_bridges": 43, "oxygens_on_one_Si": 10, "O_O_bonds": 0}, "structure_from_the_learned_potentials": {"cell_angstrom": [10.5, 10.5, 30.0], "elements": "Si O O Si O O O O O O O O O O Si O O O O Si O Si O Si O O O Si O O Si O Si Si O O O O O Si O O Si Si Si Si Si O O O O O O Si Si O O O Si Si Si Si O O O O O O Si Si O O O O O Hf O O Hf Hf O O O Hf Hf O Hf O Hf O O Hf O O O O O O O O O O Hf Hf O Hf O Hf Hf Hf O O Hf O O O O O O O O Hf O O O O O O Hf O O Hf O Hf Hf O Hf O Hf Hf Hf O O O O Pb Pb O Pb Pb Sr O Pb O Pb O O Sr O O", "tags": "0110000011001011011111110101001001100110111010111110011011000011000001101222211212122212221112222212212111211111211122111211212112221111222121221111111111111111", "positions_angstrom": [[5.218, 5.362, 8.182], [0.451, 8.232, 12.266], [7.848, 1.399, 11.04], [4.324, 3.213, 6.294], [1.137, 1.319, 6.109], [6.629, 0.207, 6.312], [0.399, 10.289, 8.264], [4.559, 6.758, 7.624], [10.143, 4.839, 10.309], [6.743, 3.217, 17.029], [2.836, 3.386, 5.652], [2.194, 7.564, 6.839], [1.203, 8.416, 9.911], [7.838, 1.337, 8.429], [2.148, 2.451, 9.469], [3.19, 8.297, 11.974], [4.456, 1.588, 6.422], [9.293, 9.11, 10.26], [7.883, 6.16, 9.882], [0.124, 3.54, 11.167], [5.349, 5.408, 9.762], [3.974, 10.269, 9.437], [2.912, 3.7, 10.218], [8.771, 1.48, 12.376], [0.028, 6.51, 5.691], [9.561, 2.905, 12.179], [10.154, 7.907, 7.844], [1.749, 7.793, 11.297], [5.563, 3.87, 5.418], [4.366, 4.037, 7.716], [2.595, 4.722, 11.465], [4.326, 9.26, 6.471], [7.028, 4.199, 6.119], [8.896, 5.004, 9.246], [9.803, 0.194, 12.35], [3.38, 8.829, 8.836], [7.637, 2.713, 6.328], [4.675, 10.023, 10.886], [7.434, 9.393, 15.123], [1.472, 2.885, 6.388], [5.743, 7.549, 11.036], [8.268, 8.603, 12.623], [7.117, 8.558, 13.792], [0.607, 7.782, 6.521], [4.795, 8.663, 11.753], [0.201, 0.11, 6.642], [9.603, 9.148, 11.883], [6.541, 5.217, 12.073], [1.269, 4.091, 12.183], [3.233, 6.523, 19.572], [7.09, 6.991, 14.286], [1.792, 2.91, 7.98], [9.182, 0.542, 6.331], [6.458, 6.095, 10.723], [7.356, 2.205, 9.691], [9.522, 5.233, 7.741], [8.173, 3.588, 9.436], [0.724, 2.337, 10.259], [10.381, 8.952, 9.077], [7.81, 1.194, 6.827], [5.103, 0.162, 6.864], [3.623, 8.076, 7.41], [2.927, 1.019, 9.557], [5.827, 2.553, 9.953], [5.194, 0.178, 8.471], [0.514, 9.245, 5.807], [6.644, 5.122, 7.414], [0.252, 3.848, 5.915], [9.777, 5.136, 6.153], [5.612, 3.398, 15.852], [2.114, 6.226, 11.072], [8.309, 4.967, 5.432], [8.731, 4.767, 18.6], [5.418, 8.546, 22.758], [5.42, 5.827, 22.573], [1.922, 7.082, 24.155], [1.921, 5.828, 22.573], [5.352, 1.882, 15.408], [9.122, 0.627, 20.298], [5.416, 1.826, 24.147], [10.446, 9.553, 20.827], [3.667, 0.533, 24.511], [3.074, 0.713, 18.643], [7.168, 9.664, 23.044], [0.169, 4.419, 23.061], [1.916, 3.301, 22.765], [3.721, 8.664, 19.154], [7.165, 2.973, 24.581], [8.915, 1.826, 24.149], [8.918, 3.304, 22.768], [0.07, 4.375, 20.976], [3.759, 1.348, 20.364], [7.049, 4.81, 20.746], [7.168, 8.228, 24.577], [1.912, 0.578, 22.56], [8.922, 5.832, 22.58], [8.915, 0.579, 22.56], [1.92, 8.548, 22.757], [9.085, 5.613, 15.889], [0.166, 2.973, 24.582], [5.417, 0.575, 22.559], [3.685, 9.798, 20.824], [3.668, 4.416, 23.054], [1.531, 2.172, 18.24], [0.234, 3.396, 16.828], [9.019, 5.606, 20.375], [3.67, 8.23, 24.576], [1.914, 4.859, 20.333], [3.522, 5.679, 17.594], [6.789, 3.451, 19.032], [7.313, 10.028, 20.902], [2.217, 1.657, 16.357], [5.419, 7.08, 24.156], [1.711, 5.962, 16.443], [3.775, 4.512, 21.019], [2.262, 2.669, 20.145], [7.165, 0.532, 24.516], [3.672, 5.785, 24.528], [8.421, 7.441, 19.796], [5.394, 9.629, 18.323], [0.042, 1.26, 19.008], [3.669, 9.664, 23.04], [8.048, 2.163, 19.724], [3.832, 4.614, 12.467], [7.169, 5.785, 24.534], [3.839, 7.595, 17.176], [8.919, 8.551, 22.766], [5.463, 7.733, 20.046], [6.979, 8.939, 19.388], [5.419, 3.3, 22.762], [0.176, 5.786, 24.537], [1.915, 1.826, 24.148], [4.245, 4.294, 16.197], [5.174, 5.839, 20.462], [10.374, 5.295, 17.38], [6.269, 4.302, 14.639], [0.17, 9.666, 23.042], [0.164, 0.531, 24.517], [8.921, 7.083, 24.162], [10.347, 8.394, 19.175], [7.168, 4.418, 23.059], [5.27, 2.318, 19.61], [3.666, 2.974, 24.577], [0.173, 8.229, 24.576], [0.322, 6.345, 19.44], [1.556, 8.161, 16.256], [5.45, 2.847, 12.095], [2.017, 4.392, 18.384], [8.333, 4.956, 13.803], [4.896, 5.973, 13.985], [7.849, 1.113, 15.976], [7.995, 1.666, 13.737], [7.827, 7.308, 16.59], [5.598, 8.932, 13.167], [1.789, 3.39, 15.162], [1.734, 8.743, 18.5], [10.033, 7.647, 17.22], [4.122, 0.237, 16.472], [5.33, 5.102, 18.602], [8.732, 9.79, 18.666]]}, "structure_after_r2SCAN": {"cell_angstrom": [10.5, 10.5, 30.0], "elements": "Si O O Si O O O O O O O O O O Si O O O O Si O Si O Si O O O Si O O Si O Si Si O O O O O Si O O Si Si Si Si Si O O O O O O Si Si O O O Si Si Si Si O O O O O O Si Si O O O O O Hf O O Hf Hf O O O Hf Hf O Hf O Hf O O Hf O O O O O O O O O O Hf Hf O Hf O Hf Hf Hf O O Hf O O O O O O O O Hf O O O O O O Hf O O Hf O Hf Hf O Hf O Hf Hf Hf O O O O Pb Pb O Pb Pb Sr O Pb O Pb O O Sr O O", "tags": "0110000011001011011111110101001001100110111010111110011011000011000001101222211212122212221112222212212111211111211122111211212112221111222121221111111111111111", "positions_angstrom": [[5.218, 5.362, 8.182], [0.403, 8.207, 12.239], [7.752, 1.464, 11.097], [4.324, 3.213, 6.294], [1.137, 1.319, 6.109], [6.629, 0.207, 6.312], [0.399, 10.289, 8.264], [4.559, 6.758, 7.624], [10.087, 4.796, 10.321], [5.783, 2.424, 16.715], [2.836, 3.386, 5.652], [2.194, 7.564, 6.839], [1.209, 8.481, 9.906], [7.838, 1.337, 8.429], [2.151, 2.445, 9.468], [3.158, 8.229, 11.958], [4.456, 1.588, 6.422], [9.266, 9.078, 10.238], [7.847, 6.153, 9.842], [0.103, 3.51, 11.171], [5.292, 5.404, 9.753], [3.978, 10.26, 9.434], [2.922, 3.688, 10.238], [8.701, 1.452, 12.425], [0.028, 6.51, 5.691], [9.614, 2.806, 12.209], [10.154, 7.907, 7.844], [1.707, 7.795, 11.271], [5.563, 3.87, 5.418], [4.366, 4.037, 7.716], [2.537, 4.788, 11.411], [4.326, 9.26, 6.471], [7.028, 4.199, 6.119], [8.862, 4.989, 9.238], [9.691, 0.133, 12.358], [3.38, 8.829, 8.836], [7.637, 2.713, 6.328], [4.652, 9.966, 10.88], [7.383, 9.191, 15.125], [1.472, 2.885, 6.388], [5.739, 7.476, 11.082], [8.211, 8.501, 12.601], [7.035, 8.443, 13.75], [0.607, 7.782, 6.521], [4.769, 8.604, 11.744], [0.201, 0.11, 6.642], [9.529, 9.09, 11.87], [6.541, 4.995, 11.93], [1.253, 4.112, 12.155], [2.469, 5.889, 19.423], [6.879, 6.846, 14.128], [1.792, 2.91, 7.98], [9.182, 0.542, 6.331], [6.437, 6.026, 10.717], [7.311, 2.203, 9.682], [9.522, 5.233, 7.741], [8.133, 3.578, 9.417], [0.731, 2.327, 10.255], [10.381, 8.952, 9.077], [7.81, 1.194, 6.827], [5.103, 0.162, 6.864], [3.623, 8.076, 7.41], [2.936, 1.018, 9.56], [5.769, 2.516, 9.819], [5.194, 0.178, 8.471], [0.514, 9.245, 5.807], [6.644, 5.122, 7.414], [0.252, 3.848, 5.915], [9.777, 5.136, 6.153], [4.906, 3.056, 15.411], [1.994, 6.236, 10.93], [8.309, 4.967, 5.432], [7.944, 4.013, 18.43], [4.628, 7.922, 22.553], [4.629, 5.203, 22.369], [1.132, 6.457, 23.951], [1.13, 5.204, 22.369], [4.267, 1.824, 14.619], [8.334, -0.025, 20.044], [4.626, 1.202, 23.942], [9.692, 8.986, 20.616], [2.876, -0.091, 24.307], [2.285, 0.053, 18.516], [6.377, 9.039, 22.839], [-0.622, 3.794, 22.856], [1.126, 2.677, 22.56], [2.983, 8.077, 18.944], [6.375, 2.349, 24.376], [8.125, 1.202, 23.945], [8.128, 2.68, 22.564], [-0.713, 3.734, 20.779], [2.958, 0.711, 20.235], [6.251, 4.1, 20.538], [6.377, 7.603, 24.373], [1.122, -0.047, 22.356], [8.132, 5.208, 22.375], [8.125, -0.045, 22.356], [1.13, 7.924, 22.552], [8.297, 5.089, 15.9], [-0.624, 2.348, 24.378], [4.626, -0.049, 22.355], [2.922, 9.167, 20.644], [2.878, 3.792, 22.849], [0.81, 1.561, 18.083], [-0.554, 2.776, 16.605], [8.204, 4.92, 20.177], [2.88, 7.605, 24.372], [1.139, 4.237, 20.154], [2.752, 5.088, 17.415], [5.956, 2.802, 18.738], [6.556, 9.396, 20.691], [1.695, 1.268, 16.288], [4.629, 6.455, 23.952], [0.946, 5.349, 16.286], [2.999, 3.846, 20.815], [1.432, 2.005, 19.996], [6.375, -0.093, 24.312], [2.881, 5.16, 24.324], [7.663, 6.765, 19.62], [4.667, 9.03, 18.16], [-0.811, 0.623, 18.566], [2.879, 9.04, 22.835], [7.194, 1.353, 19.162], [3.776, 4.844, 12.401], [6.379, 5.16, 24.329], [3.101, 6.981, 17.04], [8.129, 7.926, 22.561], [4.705, 7.088, 19.834], [6.223, 8.276, 19.191], [4.628, 2.676, 22.557], [-0.614, 5.161, 24.332], [1.125, 1.202, 23.944], [3.642, 4.076, 15.878], [4.392, 5.194, 20.269], [9.625, 4.672, 17.242], [5.817, 4.116, 14.528], [-0.62, 9.042, 22.837], [-0.627, -0.093, 24.312], [8.131, 6.459, 23.957], [9.61, 7.737, 19.013], [6.378, 3.794, 22.854], [4.423, 1.649, 19.311], [2.876, 2.349, 24.373], [-0.617, 7.605, 24.371], [-0.466, 5.67, 19.239], [0.889, 7.611, 16.086], [5.212, 2.876, 11.925], [1.278, 3.735, 18.212], [8.014, 4.519, 13.739], [4.562, 5.955, 14.164], [8.101, 0.99, 16.274], [8.007, 1.675, 13.837], [7.225, 7.017, 16.406], [5.542, 8.915, 13.152], [1.198, 2.898, 14.968], [0.989, 8.089, 18.355], [9.353, 7.117, 17.055], [3.909, 0.33, 16.598], [4.545, 4.427, 18.424], [8.011, 9.103, 18.503]]}, "run_times": ["melt and quench of 2 cells with the learned potential PET-MAD, 64 runs (160 atoms): 2,044 to 4,398 s each on 4 vCPUs (AMD EPYC, Intel Xeon).", "r²SCAN relaxation, 128 runs (160 atoms): 132 to 1,260 s each on 16 vCPUs (AMD EPYC, Intel Xeon).", "HSE06 single point, 4 runs (160 atoms): 402 to 963 s each on 16 vCPUs (AMD EPYC, Intel Xeon)."]}